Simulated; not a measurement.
{"formula": "PtSi3P2", "space_group": "P1", "property": "point defect", "of": {"defect": "P vacancy", "site": ["P", "1a", 0.9427, 0.5554, 0.6046]}, "method": {"name": "r²SCAN supercell at one k-point, searched from several starting structures in PBEsol, corrected for its size, and set against HSE06's band edges", "program": "VASP 6.6.1, with our DFT code for the band edges and the permittivity, and pydefect 0.10.1 for the correction"}, "caution": "Some of these results are doubtful; see the notes after them.", "values": {"host_band_gap_eV": 1.02, "stable_charges": [1, 0, -1], "transition_levels": [{"charges": "+1/0", "above_valence_band_eV": 0.32, "below_conduction_band_eV": 0.7}, {"charges": "0/-1", "above_valence_band_eV": 0.56, "below_conduction_band_eV": 0.46}], "formation_energy_with_fermi_level_at_valence_band_top_eV": {"+1": 2.23, "0": 2.55, "-1": 3.11}, "formation_energy_with_fermi_level_in_mid_gap_eV": 2.55, "growth_for_these_energies": {"favours_the_defect": "most", "chemical_potentials_from_elements_at_0_K_eV": {"P": -0.69}, "in_equilibrium_with": ["elemental Si", "solid PtSi from the Materials Project"]}, "opposite_growth": {"chemical_potentials_from_elements_at_0_K_eV": {"P": -0.24}, "in_equilibrium_with": ["solid PtP₂ from the Materials Project", "solid SiP from the Materials Project"], "adds_to_formation_energy_eV": 0.44}, "unpaired_electrons": {"+1": 0, "0": 1, "-1": 0}, "capture_of_a_carrier": {"charge_before": -1, "captures": "hole", "zero_phonon_line_eV": 0.56, "relaxation_energy_eV": 0.21, "mean_phonon_energy_meV": 24, "huang_rhys_factor": 8.9, "classical_barrier_to_nonradiative_capture_eV": 0.14, "emission_peak_if_radiative_eV": 0.35, "emission_width_at_300_K_eV": 0.25}}, "structure": {"cell": {"a": 4.868, "b": 5.502, "c": 8.104, "alpha": 91.51, "beta": 93.48, "gamma": 108.03}, "sites": [["Pt", "1a", 0, 0, 0], ["Pt", "1a", 0.1471, 0.283, 0.442], ["Si", "1a", 0.2045, 0.7375, 0.8379], ["Si", "1a", 0.3245, 0.0389, 0.2457], ["Si", "1a", 0.5012, 0.3092, 0.6743], ["Si", "1a", 0.7083, 0.6155, 0.1107], ["Si", "1a", 0.8134, 0.2471, 0.1961], ["Si", "1a", 0.8156, 0.8932, 0.5152], ["P", "1a", 0.339, 0.403, 0.9203], ["P", "1a", 0.4431, 0.682, 0.3273], ["P", "1a", 0.6423, 0.9778, 0.7593], ["P", "1a", 0.9427, 0.5554, 0.6046]], "relaxed_in": "r²SCAN", "starting_structure": "a calculated one from the Materials Project"}, "ground_state": {"method": "r²SCAN", "program": "our DFT code", "energy_above_hull_meV_per_atom": 0, "magnetic_order": "none"}, "notes_on_the_results": {"notes": ["Charges from +3 to −1 were calculated, in a supercell of 48 atoms whose images lie 9.7 Å apart. There, at one mean-value k-point, away from Γ, VASP relaxed 16 defect structures with PBEsol, and then, with r²SCAN, the best at each charge that the defect held. A relaxation stops, often at its first step in the second functional, once it is predicted to gain under 4 meV more in the first or 8 meV in the second, and that gain is counted. One that runs out of steps may have up to 50 meV left. The size correction (after Kumagai and Oba) uses a static permittivity of 17.3 to 18.7 by axis. Of three sites it is on the one that is lowest at a charge of +1, by 0.25 and 0.45 eV in PBEsol. Its other charges were started only there, and on another site its levels may differ. Of the four sites that P has, only three were calculated.", "Aligned by the mean electrostatic potential, HSE06's valence-band top lies 0.24 eV below r²SCAN's, and its conduction-band bottom 0.06 eV above r²SCAN's, whose gap is 0.72 eV with the supercell's settings. These values leave out spin–orbit coupling, which narrows the ground state's gap by 0.02 eV. Unless it is said below, a deep level stays put while those edges move, so its depth changes by that edge's shift.", "At a charge of +1, its 3 nearest Si (at first 2.24 to 2.27 Å away) move by 0.1 to 0.3 Å inwards, and its nearest Pt (at first 2.44 Å away) moves about 0.15 Å outwards. At a charge of 0, with one unpaired electron and 31% of the atoms' spin on one Si, its 3 nearest Si (at first 2.24 to 2.27 Å away) move by 0.1 to 0.4 Å inwards, and its nearest Pt (at first 2.44 Å away) moves about 0.15 Å outwards. At a charge of −1, its 3 nearest Si (at first 2.24 to 2.27 Å away) move by 0.2 to 0.7 Å inwards, and its nearest Pt (at first 2.44 Å away) moves about 0.15 Å outwards, and two Si have formed a bond of 2.53 Å.", "At a charge of −1 the defect can capture a hole from the valence-band top, which frees 0.56 eV. The atoms then move, by 2.3 amu^½ Å in mass-weighted distance, and give 0.21 eV to phonons, so the emission peaks at 0.35 eV. By the forces that set off that motion, the phonons' mean energy is 24 meV, and so the Huang–Rhys factor is 8.9. That makes the band 0.17 eV wide at half its height in the cold, and 0.25 eV at 300 K. The two states' parabolas cross 0.14 eV up, which is the classical barrier to capture without light. Any error in HSE06's gap passes into these energies. Stiff modes rule the phonons' mean energy, so the Huang–Rhys factor is a lower bound. In our tests in GaN, this method's emission peaks were 0.15 to 0.9 eV too low.", "The charge 0 is stable by only 0.12 eV, which is within this method's error, so it may not be stable at all.", "The remaining notes are on the crystal's structure and ground state.", "At its size, the gap in r²SCAN is typically 20 to 40% too narrow, by our tests, and can be under half the real one."], "on_the_method": {"known_error": "This sort of defect wasn't checked systematically, but donors' levels deeper than 0.1 eV were 0.4 eV from measured ones on average, and anion vacancies' 0.6 eV; formation energies were 0.5 eV off for Schottky and Frenkel pairs, nearly all in halides, and a like calculation of neutral oxygen vacancies was 0.8 eV off."}}, "run_times": {"this_property": ["Our DFT code, r²SCAN single point (12 atoms, 48 k-points): 16 s on 4 vCPUs (AMD EPYC).", "Our DFT code, HSE06 single point with band energies (12 atoms, 80 k-points, bands at 7 k-points): 3.8 min on 16 vCPUs (AMD EPYC).", "Our DFT code, r²SCAN single point with band energies (12 atoms, 96 k-points, bands at 4 k-points): 19 s on 4 vCPUs (AMD EPYC).", "Our DFT code, r²SCAN DFPT Γ-point phonons, permittivity and Born charges with their ground state (12 atoms, 120 k-points, further k-points of its own for the field's response): 2.0 min on 16 vCPUs (AMD EPYC).", "pydefect, finite-size charge corrections, 16 runs: 2 to 3 s each on 4 vCPUs (AMD EPYC), summing to 38 s.", "Its runs, timed or not, include those on the perfect crystal, and any on an element, but not those behind its hull of competing phases."]}}